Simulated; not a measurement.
{"formula": "CuNiF5", "space_group": "P-1", "property": "plasma frequency and Fermi velocity", "method": {"name": "r²SCAN+U (U = 3 eV on Cu and 2.4 eV on Ni)", "program": "The DFT code and BoltzTraP2 26.3.1", "known_error": "In our tests on 28 metals, its plasma frequencies missed the measured ones by 13% in the median and were mostly too high, most of all in the magnets Fe and FeSn, at 1.7 and 2.6 times the measured."}, "notes": ["BoltzTraP2 interpolated the bands from 1298 irreducible k-points. The sums over the Fermi surface are at 300 K, without spin–orbit coupling. The plasma frequency is Drude's, unscreened. All electrons are taken to have one mean free path λ, which isn't calculated. Correlations that make electrons heavier are left out.", "These figures depend on the U, and this method can leave a real Mott insulator metallic.", "These are the figures of the magnetic order that is given, and can change much with that order.", "The remaining notes are on the crystal's structure and ground state.", "r²SCAN+U can choose the wrong magnetic order, or give one to a crystal that really has none."], "caution": "The crystal's structure or ground state is in some doubt; see the notes after the results.", "structure": {"cell": {"a": 3.711, "b": 4.749, "c": 5.114, "alpha": 92.05, "beta": 104.17, "gamma": 108.8}, "sites": [["Cu", "1a", 0, 0, 0], ["Ni", "1g", 0, 0.5, 0.5], ["F", "1h", 0.5, 0.5, 0.5], ["F", "2i", 0.0889, 0.8351, 0.324], ["F", "2i", 0.224, 0.754, 0.8481]], "relaxed_in": "r²SCAN+U (U = 3 eV on Cu and 2.4 eV on Ni)", "starting_structure": "a calculated one, made by putting other elements into a structure from the Materials Project or the Crystallography Open Database and relaxing it with the learned potential PET-OMat"}, "values": {"plasma_frequency_eV": 1.66, "rms_fermi_velocity_1e5_m_per_s": 2.85, "resistivity_times_mean_free_path_1e-16_ohm_m2": 53.2, "lowest_plasma_frequency_eV": 1.31, "highest_plasma_frequency_eV": 1.92, "resistivity_times_mean_free_path_along_best_axis_1e-16_ohm_m2": 41.8, "resistivity_times_mean_free_path_along_worst_axis_1e-16_ohm_m2": 76.1, "spin_polarisation_of_current_percent": 100}, "ground_state": {"method": "r²SCAN+U", "program": "dft", "energy_above_hull_meV_per_atom": 76, "magnetic_order": "ferromagnetic"}, "notes_on_the_results": {"notes": ["The plasma frequency is 1.92 eV at 4° from [10−1], 1.68 at 14° from [1−11] and 1.31 at 21° from the normal to the ac plane, with a root mean square of 1.66.", "The resistivity times λ is 41.8 × 10⁻¹⁶ Ω m² at 11° from [10−1], 51.9 at 19° from [1−11] and 76.1 at 19° from [110], with a harmonic mean of 53.2.", "The mean plasma frequency is 1.66 eV for the majority spin and 0.00 eV for the minority spin, which add in squares. In these sums the two spins have 0.15 and 0.00 states per eV and atom. With one relaxation time, the current's spin polarisation is 100%, in favour of the majority spin.", "The remaining notes are on the crystal's structure and ground state.", "The crystal comes out as a metal with its U, which suits insulators: a U favours moments, and an order of charges or orbitals that would open a gap can be missed."]}, "run_times": {"this_property": ["r²SCAN+U single point with band energies, 4 runs (7 atoms, 1,120 k-points, spin-polarised): from 30 s (bands at 320 k-points) to 38 s (bands at 521 k-points) on 16 vCPUs (AMD EPYC), summing to 2.2 min.", "BoltzTraP2, band interpolation and Boltzmann transport, 2 runs (7 atoms, 2 bands): 2 s (521 irreducible k-points) and 6 s (1,298 irreducible k-points) on 4 vCPUs (AMD EPYC).", "Together these used 36 vCPU-minutes."]}}